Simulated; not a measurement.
{"formula": "Hf2Mn3Si", "space_group": "C2/m", "property": "Bader charges", "method": {"name": "r²SCAN, with Bader's analysis of the density", "program": "our DFT code", "known_error": "In our tests on over 100 crystals, our DFT code's and VASP's mean charges of an element differed by 0.01 e in the median, and by about 0.3 e at most, in perchlorates, where our DFT code's match a calculation with all the electrons."}, "notes": ["A Bader charge is not an oxidation state: in a salt it's usually smaller, and in an alloy it also counts how the atoms share the space.", "Our own script averages the atoms' charges, and gives any maximum of the density on a bond between two like atoms of a non-metal or metalloid to those atoms.", "Electrons between the atoms, as in an electride, count as an atom's unless the density has a maximum there.", "The values leave out spin–orbit coupling.", "The remaining notes are on the crystal's structure and ground state.", "r²SCAN can give a metal moments that are too large, or that the real one lacks, and can choose the wrong order."], "caution": "The crystal's structure or ground state is in some doubt; see the notes after the results.", "values": {"mean_charges_e": {"Hf": 1.25, "Mn": -0.46, "Si": -1.11}, "mean_basin_volumes_Å3": {"Hf": 14.7, "Mn": 14.5, "Si": 17.5}}, "structure": {"cell": {"a": 8.543, "b": 5.103, "c": 5.025, "beta": 124.39}, "sites": [["Hf", "4i", 0.3774, 0, 0.6285], ["Mn", "2a", 0, 0, 0], ["Mn", "4e", 0.25, 0.25, 0], ["Si", "2c", 0, 0, 0.5]], "relaxed_in": "r²SCAN", "starting_structure": "a calculated one from the Alexandria database"}, "ground_state": {"method": "r²SCAN", "program": "our DFT code", "energy_above_hull_meV_per_atom": 60, "magnetic_order": "ferrimagnetic"}, "notes_on_the_results": {"notes": ["The remaining notes are on the crystal's structure and ground state.", "Another structure of this formula, one built by analogy with a form of Hf₂Fe₃Si, in space group P6_3/mmc, lies 10 meV per atom below the crystal."]}, "run_times": {"this_property": ["Our DFT code, r²SCAN single point with Bader charges (6 atoms, 10×10×10 k-mesh, spin-polarised): 45 s on 16 vCPUs (AMD EPYC)."]}}